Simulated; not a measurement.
{"formula": "CaLaNi2Pt6B2", "space_group": "Cmmm", "property": "magnetic moments under pressure", "method": {"name": "r²SCAN, from cells of slightly less and more volume with the shape and atoms relaxed, at 0 K", "program": "dft", "known_error": "In our tests of r²SCAN on three strongly magnetic metals, the net moment's fall with pressure was within 12% of the measured one in two of them, but three times too small in YFe₂, and in 29 crystals whose d ln m/d ln V was 1 or more, another meta-GGA found no magnetic order in half, and typically differed by a factor of two in the rest."}, "notes": ["The values leave out spin–orbit coupling."], "caution": "Some of these results are doubtful; see the notes after them.", "structure": {"cell": {"a": 5.452, "b": 9.43, "c": 7.238}, "sites": [["Ca", "2a", 0, 0, 0], ["La", "2d", 0, 0, 0.5], ["Ni", "4j", 0, 0.3442, 0.5], ["Pt", "4l", 0, 0.5, 0.2036], ["Pt", "8m", 0.25, 0.25, 0.2127], ["B", "4i", 0, 0.3296, 0]], "relaxed_in": "r²SCAN", "starting_structure": "a calculated one from the Open Quantum Materials Database"}, "values": {"log_moment_slope_with_log_volume": null, "hydrostatic_bulk_modulus_GPa": 174}, "ground_state": {"method": "r²SCAN", "program": "dft", "energy_above_hull_meV_per_atom": 40, "magnetic_order": "antiferromagnetic", "kind_of_order_is_decided_in_this_method": false}, "notes_on_the_results": {"notes": ["With 2% less and more volume (steps of 0.02 in ln V), and the shape and atoms relaxed, in the same magnetic order, the pressure changes by +3.64 and −3.32 GPa, which is a bulk modulus of 174 GPa. Each 1% of volume changes a by 0.36%, b by 0.36% and c by 0.29%.", "The integral of the spin density's size, which is 0.11 μB per atom, changes by −29.46% when squeezed and by +16.02% when stretched. Those make no single slope, as where the spin state changes. The squeezed side alone gives a d ln m/d ln V of 14.73 and the stretched side 8.01, and neither counts as a result.", "The remaining notes are on the crystal's structure and ground state.", "The crystal's relaxation began in space group P6/mmm with 12 atoms in the primitive cell, and didn't keep that symmetry.", "The magnetic order is undecided, since the lowest states are too close to rank with confidence. Only some starts reach its moments, and DFT often gives such a metal moments that the real one lacks, so this one's may not be real."]}, "run_times": {"this_property": ["r²SCAN relaxation in a fixed cell, 7 runs (24 atoms, 240 k-points, spin-polarised): from 3.0 min (3 steps) to 7.2 min (5 steps) on 16 vCPUs (Intel Xeon), summing to 33 min."]}}